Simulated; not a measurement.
{"step": "Rh(cod)(Cp)* → Rh(cyclo[CCHCHCHCH])(cod)* + H*", "covered_by": "O*, 8 in the cell, or 5.1 a nm²", "abbreviations": {"cod": "1,5-cyclooctadiene, C8H12", "Cp": "cyclopentadienyl, C5H5"}, "face": "Rh(111)", "about": "Part of a network of reactions for the thermal atomic layer deposition of Rh on itself. The slab was cut from the crystal at rev-vdW-DF2's lattice (a = 3.811 Å), and is 6.6 Å thick, with its lowest 50% of atoms held. In rev-vdW-DF2's tests of this slab with Cl, CO and an adatom, a finer k-mesh than the energies' moved an energy of adsorption by up to 0.01 eV (0.6%), a wider cell (where the site was the same) by 0.04 eV (2.1%), and more held layers by 0.06 eV (3.0%), where the percentages are of those energies' mean size. The clean slab has no moment in rev-vdW-DF2, but r²SCAN+rVV10 has a magnetic state that is 3 meV an atom lower, which isn't used.", "method": "Plane-wave PAW DFT in our DFT code. rev-vdW-DF2 made the structures and vibrations, from starts that learned potentials proposed, and r²SCAN+rVV10, optB88-vdW and RPBE are single points on those structures. optB88-vdW is close kin to rev-vdW-DF2, so their agreement shows little. RPBE has no dispersion, so it binds large fragments too weakly, to the slab and to each other. A star marks what is adsorbed. Energies are electronic, with no zero-point energy unless they say so. PET-MAD ran with D3 dispersion. The slab is Rh100, with its lowest 50 atoms held, in a cell of 1.57 nm² by 27.5 Å, with a dipole correction. Its k-mesh is 2×2 shifted for structures and 3×3 for energies, which are extrapolated from a Gaussian smearing of 0.2 eV. Each energy had a search for lower electronic states. rev-vdW-DF2's also tested for a magnet, and the other methods have spin only where it found one. In a bond or a structure the slab's atoms are marked (s) and the layer's (l), and z is from the slab's highest atom under the layer alone. Atoms count as bonded within 1.22 times the sum of their covalent radii plus 0.1 Å, and hollows of different stacking aren't told apart. Wavenumbers are with the slab held still, so by the reduced mass the stretch of a bond to one of its atoms is too low, by up to about half where that atom is much the lighter. The layer is held still too, so the stretch of a heavy atom's bond to one of its light atoms can be several times too low. The layer's copies are spectators, and whatever the equation names is added to them. Every structure has that same count, which stay whole on the slab but are arranged anew, and its energy is taken against the layer alone, as its own search arranged it, which needn't be the lowest way. What is added can squeeze the spectators into the rest of a small cell, which can cost more than on a wide face at this coverage. Only a metal atom that is added, bare or in a complex, may bond to spectators, and not if one of its ligands is their like. Any other bond to one counts as another species, and so as another step. Whether such a layer would form, or last at a process's temperature, isn't tested here. Each reactant and product is at its lowest found, in a cell of its own with the whole layer. But Rh(cod)(Cp)* was sought by landing the free molecule, so a lower form may lie behind a barrier. A path may pass through such a form, and the values still count from the given one.", "the_layer_alone_in_rev-vdW-DF2": {"copies_by_their_bonds": {"O to 3 Rh": 8}}, "search": "The learned potential PET-MAD began 18 scans and 40 guesses with the bonds half made, tried tops in 64 further arrangements of the spectators, and refined the lowest. DFT tried 3 of its lowest paths, and a lower one may exist. Moves between sites, of the spectators too, are taken to be faster than the step.", "known_errors": ["Against 15 barriers of small molecules on Ru, Rh, Ir and NiAl, derived from measurements (three are those of functionals that match molecular beams, one of them RPBE), the mean absolute error was 0.41 eV (46% of the mean size) in rev-vdW-DF2, 0.50 (55%) in r²SCAN+rVV10, 0.35 (39%) in optB88-vdW and 0.16 (18%) in RPBE. On average rev-vdW-DF2 put the 7 from the gas 0.56 eV (77%) too low, the 5 splittings on the surface 0.29 eV (31%) too low and the 3 recombinations 0.28 eV (22%) too high. In rev-vdW-DF2, 29 differences between them of over 0.2 eV (0.87 on average) were 58% off, and 86% had the right sign. So rev-vdW-DF2 missed our pass mark (0.2 eV and 25%, with differences under 50% off and 85% right in sign). RPBE met it. Trends between faces are barely tested. No measured case had a halogen, a precursor or a large ligand, or was on Mo or a silicide.", "In all 26 whole reactions that were checked against tabulated enthalpies (of metal halides, carbonyls and RuO₄), all four methods put the way from the gaseous precursor to the film too far uphill, by a mean 1.6 to 1.9 eV a molecule (47% to 57% of the mean size). Their spread doesn't show this error, and how it's shared among the steps is unknown.", "That check is of clean faces. Among spectators only two values were checked, water's binding among O on Ru and CO's barrier to burning among O on Rh (with 0.44 of a layer, against the measured 0.5), and the mean absolute error was 0.18 eV (20% of the mean size) in rev-vdW-DF2, 0.33 (37%) in r²SCAN+rVV10, 0.18 (21%) in optB88-vdW and 0.27 (30%) in RPBE. These are too few for a pass.", "A lower arrangement may exist. A fragment that is no step's reactant has seldom had such a start.", "Of 161 random states and tops on covered faces, a search twice as long from another seed found one lower by over 0.1 eV for 29 (18%), by 1.12 eV at most, and only a higher one for 25. It found one for 1 of the 2 that had none.", "In 14 random cases with no spin in the narrower cells, VASP's r²SCAN+rVV10 gave the saddles' heights over their two ends within 0.008 eV of this program's on average (1.0% of their mean size), and 0.04 eV at worst."], "outcome": "The top is a saddle that was converged on DFT's forces, with a negative curvature along its mode. DFT relaxations from its two sides gave the structures before and after it. Those could stop at 0.05 eV/Å, so either may be a shelf and no true minimum.", "top_above_the_reactants_eV": {"covered": {"rev-vdW-DF2": 0.57, "r²SCAN+rVV10": 0.62, "optB88-vdW": 0.56, "RPBE": 0.73, "range": "0.17 eV, 27% of their mean size (0.06 eV without RPBE)"}, "clean": {"rev-vdW-DF2": 0.51, "r²SCAN+rVV10": 0.53, "optB88-vdW": 0.46, "RPBE": 0.65}}, "top_above_the_free_molecule_eV": {"covered": {"rev-vdW-DF2": -0.9, "r²SCAN+rVV10": -1.27, "optB88-vdW": -0.95, "RPBE": 1.08, "range": "2.35 eV, 224% of their mean size (0.37 eV without RPBE)", "signs": "differ, but only by RPBE's"}, "clean": {"rev-vdW-DF2": -1.04, "r²SCAN+rVV10": -1.4, "optB88-vdW": -1.05, "RPBE": 0.83}}, "rise_of_the_top_from_the_clean_face_eV": {"rev-vdW-DF2": 0.14, "r²SCAN+rVV10": 0.13, "optB88-vdW": 0.09, "RPBE": 0.25, "range": "0.16 eV, 105% of their mean size (0.05 eV without RPBE)", "signs": "agree"}, "rates": {"about": "By transition-state theory, at kT/h over the highest in free energy of the top and the two sides, with no tunnelling, diffusion or count of equivalent paths. Where two fragments meet, a constant is per site, and is to be multiplied by both coverages. The adsorbate's atoms vibrate harmonically on a rigid slab, with imaginary modes and those under 50 cm⁻¹ raised to that, which understates the entropy of what is loosely bound. They leave out the layer's own vibrations and the entropy of its arrangements. The products apart have no energy here, so no rise to them is counted.", "°C": [200, 300, 400], "forward": {"rev-vdW-DF2_zero_point_change_to_the_top_eV": -0.14, "rev-vdW-DF2_prefactor_over_the_top_at_300_°C_per_s": "5.7e+12", "log10_rate_constant_per_s": {"rev-vdW-DF2": [8.1, 9.0, 9.6], "r²SCAN+rVV10": [7.6, 8.6, 9.2], "optB88-vdW": [8.2, 9.1, 9.7], "RPBE": [6.4, 7.6, 8.4], "range": [1.8, 1.5, 1.3], "range_without_RPBE": [0.6, 0.5, 0.5]}}, "from_the_gas": {"about": "Of an ideal gas that is trapped at every collision, and then either leaves or takes this step, on 15 sites a nm². It assumes a free way to where the path begins, which may be a ready hole in the layer, so the real chance may be orders of magnitude lower.", "collisions_per_site_and_s_at_10_Pa": [4900.0, 4400.0, 4100.0], "log10_chance_per_collision_if_the_way_in_is_free": {"rev-vdW-DF2": [0.0, 0.0, 0.0], "r²SCAN+rVV10": [0.0, 0.0, 0.0], "optB88-vdW": [0.0, 0.0, 0.0], "RPBE": [-15.4, -13.5, -12.1], "range": [15.4, 13.5, 12.1], "range_without_RPBE": [0.0, 0.0, 0.0]}}}, "in_rev-vdW-DF2": {"apart": {"Rh(cod)(Cp)*": "C to 1 Rh (×4)"}, "along_the_path": {"before": {"eV_against_the_top_on_the_structures_mesh": -0.15, "parting_C26–H27_Å": 1.17, "bonded": "C to 1 Rh (×2); C to 2 Rh; H to 1 Rh"}, "top": {"eV_against_the_top_on_the_structures_mesh": 0.0, "parting_C26–H27_Å": 1.53, "bonded": "C to 1 Rh (×2); C to 3 Rh; H to 1 Rh"}, "after": {"eV_against_the_top_on_the_structures_mesh": -0.51, "parting_C26–H27_Å": 2.97, "bonded": "C to 1 Rh; C to 3 Rh; H to 3 Rh"}}, "at_the_top": {"bonds_to_the_slab_Å": {"C24–Rh(s)": [2.47], "C26–Rh(s)": [2.06, 2.34, 2.42], "H27–Rh(s)": [1.68], "C28–Rh(s)": [2.53]}, "own_bonds_Å": {"Rh1–C2": 2.15, "Rh1–C4": 2.15, "C2–C4": 1.42, "C4–C6": 1.51, "C6–C9": 1.54, "Rh1–C12": 2.15, "C9–C12": 1.52, "Rh1–C14": 2.14, "C12–C14": 1.42, "C14–C16": 1.51, "C2–C19": 1.52, "C16–C19": 1.54, "Rh1–C22": 2.34, "Rh1–C24": 2.2, "C22–C24": 1.43, "Rh1–C26": 2.29, "C24–C26": 1.49, "Rh1–C28": 2.25, "C26–C28": 1.48, "Rh1–C30": 2.37, "C22–C30": 1.41, "C28–C30": 1.43}, "bader_charge_e": 0.33, "bader_charges_e": {"Rh1": 0.49, "C2": -0.09, "C4": -0.08, "C6": 0.05, "C9": 0.05, "C12": -0.08, "C14": -0.08, "C16": 0.06, "C19": 0.06, "C22": -0.04, "C24": -0.17, "C26": -0.24, "C28": -0.14, "C30": -0.05}, "work_function_eV": {"the_layer_alone": 6.08, "with_it": 4.47}, "wavenumbers_cm-1": "546i 34 38 46 54 64 95 136 161 165 176 179 236 252 277 320 325 366 374 385 440 470 495 529 536 565 570 677 683 766 770 777 789 794 801 813 822 825 859 863 878 883 943 958 961 979 984 998 1014 1050 1057 1065 1075 1076 1148 1162 1171 1203 1219 1228 1240 1285 1287 1290 1318 1326 1356 1357 1367 1402 1416 1423 1426 1441 1452 1457 1467 2898 2899 2946 2958 2962 2983 2992 2997 3003 3007 3021 3035 3080 3102 3135 3149", "to_the_nearest_spectators_Å": ["H8–O(l) 2.29", "H25–O(l) 2.29", "H10–O(l) 2.56"], "structure_Å": "Rh1 0.00 0.00 3.80; C2 -1.12 0.77 5.47; H3 -1.90 0.03 5.69; C4 -1.33 1.60 4.34; H5 -2.26 1.45 3.77; C6 -0.66 2.94 4.12; H7 -1.15 3.71 4.74; H8 -0.85 3.24 3.08; C9 0.86 2.91 4.37; H10 1.33 3.66 3.71; H11 1.10 3.21 5.40; C12 1.46 1.55 4.08; H13 2.12 1.50 3.20; C14 1.64 0.54 5.05; H15 2.45 -0.18 4.87; C16 1.20 0.63 6.49; H17 1.24 -0.38 6.92; H18 1.91 1.25 7.08; C19 -0.24 1.17 6.64; H20 -0.68 0.79 7.57; H21 -0.23 2.27 6.73; C22 0.52 -2.24 3.34; H23 1.14 -2.88 3.96; C24 1.00 -1.33 2.35; H25 2.05 -1.07 2.21; C26 -0.16 -0.73 1.63; H27 -0.08 0.80 1.74; C28 -1.32 -1.20 2.42; H29 -2.35 -0.83 2.31; C30 -0.89 -2.15 3.39; H31 -1.55 -2.72 4.04; Rh(s) 1.23 -1.76 -0.07; Rh(s) -1.43 -1.76 -0.05; Rh(s) -0.11 0.61 0.07; O(l) -1.55 4.43 1.26; O(l) 3.90 -0.11 1.25; O(l) 1.33 4.42 1.26"}}, "notes": ["In RPBE the reactant lies above the free molecule at this structure, so barriers and rates from that state mean little there."], "doubts": ["The barrier to getting through the layer from the gas has no estimate here, and may be what limits this step."], "run_times": ["a search for a fragment's layers with the learned potential PET-MAD (133 atoms): 1,316 s on 16 vCPUs (AMD EPYC).", "anneals by molecular dynamics, and relaxations with a learned potential, and not DFT (108 atoms): 112 s on one shared H100.", "relaxations with a learned potential, and not DFT (108 atoms): 1 s on one shared H100.", "rev-vdW-DF2 relaxation of a slab in our DFT code, 4 runs (108 atoms): 73 to 109 s each on 16 vCPUs (AMD EPYC).", "rev-vdW-DF2 single point on a slab in our DFT code, with a search for lower electronic states, 4 runs (108 to 139 atoms): 65 to 2,028 s each on 16 vCPUs (AMD EPYC, Intel Xeon).", "a search for a fragment's poses with the learned potential PET-MAD (131 atoms): 1,422 s on 16 vCPUs (AMD EPYC).", "a search for a step's saddles with the learned potential PET-MAD, 2 runs (131 to 139 atoms): 2,359 to 2,448 s each on 16 vCPUs (AMD EPYC).", "a search for a fragment's poses among spectators with the learned potential PET-MAD (139 atoms): 369 s on 16 vCPUs (AMD EPYC).", "rev-vdW-DF2 search for a saddle and its ends in our DFT code, with the learned potential PET-MAD choosing the steps (139 atoms): 3,247 s on 16 vCPUs (AMD EPYC).", "r²SCAN+rVV10 single point on a slab in our DFT code, with a search for lower electronic states, 2 runs (108 to 139 atoms): 341 to 1,084 s each on 16 vCPUs (AMD EPYC, Intel Xeon).", "optB88-vdW single point on a slab in our DFT code, with a search for lower electronic states, 2 runs (108 to 139 atoms): 108 to 182 s each on 16 vCPUs (AMD EPYC).", "RPBE single point on a slab in our DFT code, with a search for lower electronic states, 2 runs (108 to 139 atoms): 83 to 133 s each on 16 vCPUs (AMD EPYC).", "rev-vdW-DF2 force constants of an adsorbate by finite differences in our DFT code, 6 runs (139 atoms): 1,175 to 5,411 s each on 16 vCPUs (AMD EPYC, Intel Xeon)."]}